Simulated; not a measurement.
{"formula": "K2ZrBr2Cl4", "space_group": "C2/m", "property": "band gap", "method": {"name": "HSE06, without phonons or spin–orbit coupling, but for the values that name the coupling", "program": "dft"}, "notes": ["HSE06's band edges were sought on its k-mesh, at points where the ground state's bands lie at or near their edges, and where its own levels pointed to a narrower gap. So a place that symmetry doesn't fix is usually taken from those bands, and is only rough.", "The change that spin–orbit coupling makes to the gap is from HSE06 made self-consistent with it.", "Coordinates of k are in the reciprocal axes of the conventional cell."], "structure": {"cell": {"a": 12.543, "b": 7.05, "c": 7.221, "beta": 125.03}, "sites": [["K", "4i", 0.2465, 0, 0.7728], ["Zr", "2a", 0, 0, 0], ["Br", "4i", 0.2514, 0, 0.3231], ["Cl", "8j", 0.036, 0.2457, 0.798]], "relaxed_in": "r²SCAN+rVV10", "starting_structure": "a calculated one, made by putting other elements into a structure from the Materials Project or the Crystallography Open Database and relaxing it with the learned potential PET-OMat"}, "values": {"band_gap_eV": 4.5, "gap_type": "indirect, but nearly direct", "valence_top_at": "near k = (0.1, 0, −0.16)", "conduction_bottom_at": "Γ", "least_direct_gap_eV": 4.52, "least_direct_gap_at": "near k = (0.05, 0.06, −0.08)", "band_gap_with_spin_orbit_eV": 4.37, "gap_type_with_spin_orbit": "direct", "valence_top_with_spin_orbit_at": "Γ", "least_direct_gap_with_spin_orbit_eV": 4.37}, "ground_state": {"method": "r²SCAN+rVV10", "program": "dft", "energy_above_hull_meV_per_atom": 7, "band_gap_eV": 3.68, "magnetic_order": "none"}, "notes_on_the_results": {"notes": ["At their nearest, the two edges' k-points lie 0.14 Å⁻¹ apart."], "on_the_method": {"known_error": "In our tests on ten ionic halides to which it gave 4 to 6 eV, HSE06 was 1.1 to 2.6 eV narrower than the measured band gap."}}, "run_times": {"this_property": ["HSE06 single point with band energies (9 atoms, 3×3×3 k-mesh, bands at 8 k-points): 10 s on 16 vCPUs (AMD EPYC).", "r²SCAN+SOC single point with band energies (9 atoms, 3×3×3 k-mesh, with a search for the band edges over many further k-points): 6 s on 16 vCPUs (AMD EPYC).", "HSE06+SOC single point with band energies (9 atoms, 3×3×3 k-mesh, bands at 3 k-points): 52 s on 16 vCPUs (AMD EPYC).", "r²SCAN single point, 2 runs (9 atoms): 6 s (48 k-points) and 13 s (144 k-points) on 4 vCPUs (AMD EPYC).", "r²SCAN single point with band energies, 3 runs (9 atoms, 48 k-points): from 8 s (bands at 10 k-points) to 17 s (bands at 78 k-points) on 4 vCPUs (AMD EPYC), summing to 35 s.", "Together these used 22 vCPU-minutes."]}}